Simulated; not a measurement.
{"material": "amorphous SiO₂/largely crystalline HfO₂ with an oxide layer of 50% Dy and 50% Pr", "family": "dipole layers between amorphous silica and largely crystalline hafnia", "design": {"dopant": "Pr", "codopant": "Dy", "share": 50}, "added_cations_1e14_per_cm2": {"Dy": 3.63, "Pr": 3.63}, "method": "Learned potentials made this structure. NEP89 quenched the two films, and PET-MAD relaxed them, and then, with every mass set to 25 u, melted the middle of the stack at 5000 K, held it at 3200 K for 4.5 ps, cooled it to 1400 K in 9 ps and then to 100 K, and relaxed it. r²SCAN in our DFT code at 500 eV (PAW, Γ point, dipole correction) then relaxed it for up to 12 steps, towards 0.12 eV/Å. Atoms tagged 0 stayed where the potentials put them, and those tagged 2 moved as one body. The undoped stacks' and crystalline oxides' values were calculated beforehand in our DFT code, with the same PAW files. A threshold shift is the vacuum step of a blank, which is the same stack with a layer of HfO₂, less this stack's. The learned potential is poor for open 4f shells, so it melted Y in place of Dy, and only the DFT relaxation tells the two apart. There Dy is trivalent, with its 4f electrons held in the core, so their levels are left out of the gap. The learned potential is poor for open 4f shells, so it melted La in place of Pr, and only the DFT relaxation tells the two apart. There Pr is trivalent, with its 4f electrons held in the core, so their levels are left out of the gap.", "check_against_measurements": "This method missed its check: for six elements, differences between mean shifts were 0.32 V off, where 0.25 was allowed and predicting no change gives 0.44. That supports a large change's direction, and not its size. The other quantities are unchecked. Measured with Dy alone, in other stacks: about −0.25 V from a 1 nm cap, of which an unknown share reached the interface (Van Elshocht et al., Journal of Vacuum Science and Technology B 27, 209, 2009). No measured shift was compared for Pr.", "limits": "There is no silicon channel, gate metal or fixed charge, and the layer was put at the interface by hand. The potentials have no explicit long-range electrostatics. PET-MAD's energies favour large dipoles more than r²SCAN's do, so it probably exaggerates differences between layers. The slab's free faces can set its gap. The melt's height is fixed by an assumed volume for each oxide, which the added thickness mostly repeats.", "note": "This is one small glass. Its step scatters from glass to glass by 0.6 to 1.2 V, depending on the layer, so only the mean of many is a prediction. A state's shares are as our DFT code divides it among the atoms, and another division would give other shares.", "caution": "Some of these results are doubtful; see the notes after them.", "zero_of_the_shifts": "The blank only adds HfO₂ to HfO₂, which should shift nothing, yet its vacuum step lies 0.26 ± 0.05 V from that of the stack with no layer, for an unknown cause. So the zero of these shifts is unsure by about that much, and those from the blank were mostly more negative than the measured ones.", "threshold_shift_of_all_cells_V": {"mean": -0.549, "standard_error": 0.068, "cells": 128, "mean_from_the_stack_with_no_layer": -0.284}, "r2SCAN": {"vacuum_step_hafnia_less_silica_eV": -1.547, "slab_gap_eV": 3.969, "highest_filled_state_shares": {"Si": 0.03, "O": 0.94, "Hf": 0.0, "Pr": 0.02, "Dy": 0.0}, "lowest_empty_state_shares": {"Si": 0.0, "O": 0.42, "Hf": 0.57, "Pr": 0.0, "Dy": 0.01}, "threshold_shift_V": 0.143, "largest_force_left_eV_per_angstrom": 0.067, "dopants": {"Dy": {"effective_coordination_number": 5.44, "oxygen_bond_angstrom": 2.279, "share_of_its_oxygens_on_Si": 0.29, "share_of_its_oxygens_on_Hf": 0.76}, "Pr": {"effective_coordination_number": 5.72, "oxygen_bond_angstrom": 2.458, "share_of_its_oxygens_on_Si": 0.43, "share_of_its_oxygens_on_Hf": 0.67}}, "Si_O_Si_bridges": 41, "oxygens_on_one_Si": 14, "O_O_bonds": 0}, "structure_from_the_learned_potentials": {"cell_angstrom": [10.5, 10.5, 29.0], "elements": "Si O Si O O Si Si O Si O O O O Si O Si O O O O Si O Si O O Si Si Si O O O O Si O O Si O O O Si O O O Si O Si O O O O O O O Si Si O O O O O O O Si Si Si O Si O O Si O O O Hf O O O Hf Hf O Hf O O O O O O O O O O Hf O O O Hf O O O Hf O O O O O Hf O O O Hf O Hf O Hf Hf O Hf O O O O O Hf Hf O Hf Hf O O O Hf O Hf Hf O O Hf O O O Hf O Hf Hf O O O O Pr O Pr Pr O O O Dy O O Dy Pr O Dy O Dy", "tags": "00001100011011111111101000011110101011010100110101001100111000000000110012211121221212212221111111212211222122122122121112221111221221122122211111111111111111111111", "positions_angstrom": [[4.75, 7.036, 8.528], [2.42, 5.132, 5.782], [0.911, 1.338, 6.046], [9.968, 1.146, 5.278], [8.897, 2.595, 11.436], [7.146, 5.502, 9.145], [4.015, 5.354, 6.159], [6.361, 6.863, 8.738], [9.177, 10.267, 5.71], [10.122, 7.345, 9.554], [7.863, 0.236, 11.842], [8.077, 5.046, 7.88], [0.333, 3.515, 13.473], [4.144, 0.986, 10.842], [5.958, 4.599, 9.87], [1.866, 9.764, 10.93], [3.076, 4.522, 10.072], [9.898, 6.461, 12.126], [4.691, 0.494, 9.364], [1.646, 9.058, 9.468], [1.784, 4.905, 9.192], [4.184, 5.686, 7.768], [3.745, 7.416, 11.586], [8.884, 2.545, 7.992], [4.571, 6.675, 5.371], [6.017, 2.934, 6.134], [1.333, 4.062, 6.375], [8.313, 1.267, 10.675], [4.671, 4.702, 12.132], [4.868, 1.152, 16.428], [3.108, 8.926, 11.653], [9.097, 10.41, 7.35], [9.398, 2.938, 12.986], [2.568, 8.235, 5.39], [9.152, 1.48, 13.794], [8.727, 3.839, 7.019], [0.635, 9.643, 11.912], [7.081, 1.405, 9.624], [7.56, 3.459, 5.93], [9.846, 6.091, 10.572], [10.188, 4.301, 6.382], [4.723, 0.413, 12.218], [1.618, 2.688, 5.54], [0.97, 7.788, 8.743], [1.891, 6.455, 8.719], [8.214, 0.177, 13.425], [4.386, 8.223, 7.467], [8.942, 9.285, 13.799], [6.209, 0.022, 7.386], [9.584, 0.747, 9.778], [0.701, 8.116, 7.208], [10.209, 9.089, 5.19], [0.374, 4.884, 10.058], [4.546, 4.124, 10.633], [6.171, 10.5, 5.756], [0.667, 1.459, 7.646], [8.212, 5.708, 10.379], [4.531, 2.545, 10.73], [4.173, 7.165, 10.026], [5.818, 1.536, 5.295], [7.659, 10.104, 5.18], [1.819, 3.884, 7.897], [4.148, 8.184, 5.844], [5.887, 1.155, 8.496], [1.2, 8.951, 5.904], [4.926, 4.071, 5.742], [9.696, 1.158, 8.236], [5.078, 9.391, 5.255], [8.336, 4.081, 13.467], [3.713, 0.686, 17.441], [1.77, 10.483, 5.916], [5.759, 2.565, 7.705], [3.011, 6.785, 17.373], [4.284, 2.463, 23.395], [0.284, 9.467, 21.807], [6.412, 3.251, 15.472], [7.325, 6.124, 14.901], [5.095, 9.617, 19.854], [6.95, 7.713, 22.292], [1.633, 0.662, 20.14], [4.287, 5.962, 23.394], [3.141, 0.714, 23.817], [6.817, 2.186, 18.168], [5.583, 7.712, 23.765], [0.034, 2.679, 18.518], [0.286, 5.965, 21.807], [5.534, 9.466, 21.809], [7.828, 4.8, 17.35], [0.331, 4.213, 23.762], [8.06, 2.463, 22.004], [8.062, 5.964, 22.002], [8.536, 3.282, 18.418], [6.911, 7.86, 20.118], [0.818, 9.06, 17.629], [1.597, 4.502, 20.06], [7.288, 6.1, 19.016], [5.543, 8.184, 15.567], [6.586, 0.614, 20.234], [8.39, 4.213, 23.815], [0.134, 6.112, 19.588], [5.532, 2.464, 21.808], [3.142, 7.714, 23.816], [7.884, 7.489, 17.655], [1.62, 7.54, 20.142], [0.281, 2.462, 21.804], [9.536, 2.462, 23.392], [3.14, 4.214, 23.82], [9.57, 7.925, 19.631], [5.582, 4.212, 23.764], [9.539, 9.462, 23.395], [2.327, 1.571, 17.491], [9.535, 5.962, 23.392], [0.334, 0.714, 23.764], [6.012, 5.08, 16.006], [1.699, 4.214, 22.291], [2.812, 9.464, 22.005], [0.601, 9.342, 19.606], [5.535, 5.963, 21.807], [2.528, 6.545, 12.215], [4.201, 7.93, 19.459], [8.803, 2.385, 16.58], [8.393, 0.715, 23.819], [4.286, 9.464, 23.394], [6.949, 0.713, 22.294], [9.91, 7.419, 15.395], [8.044, 9.189, 18.759], [4.624, 7.994, 17.3], [3.824, 3.459, 19.25], [2.81, 2.464, 22.006], [2.813, 5.962, 22.005], [1.849, 2.507, 19.314], [5.582, 0.715, 23.766], [1.699, 0.713, 22.29], [1.324, 7.419, 16.353], [0.419, 5.996, 17.668], [8.061, 9.464, 22.011], [1.701, 7.713, 22.291], [8.222, 10.148, 16.838], [8.392, 7.711, 23.818], [0.333, 7.715, 23.763], [6.948, 4.213, 22.291], [6.687, 4.128, 19.993], [6.875, 1.495, 16.152], [5.535, 2.46, 19.693], [6.907, 0.233, 14.442], [5.058, 7.531, 12.551], [5.494, 5.989, 17.939], [4.456, 5.216, 14.874], [10.378, 0.703, 16.833], [4.213, 0.807, 19.05], [9.658, 5.028, 15.326], [4.33, 9.469, 13.903], [8.985, 5.006, 19.577], [2.06, 8.544, 14.787], [2.52, 0.741, 10.755], [7.844, 8.326, 15.535], [6.031, 9.38, 18.15], [9.552, 0.022, 19.062], [0.402, 8.047, 13.321], [6.738, 5.622, 12.668], [1.354, 5.8, 14.976], [2.713, 4.918, 13.601], [3.453, 9.628, 17.126], [3.468, 5.845, 19.411]]}, "structure_after_r2SCAN": {"cell_angstrom": [10.5, 10.5, 29.0], "elements": "Si O Si O O Si Si O Si O O O O Si O Si O O O O Si O Si O O Si Si Si O O O O Si O O Si O O O Si O O O Si O Si O O O O O O O Si Si O O O O O O O Si Si Si O Si O O Si O O O Hf O O O Hf Hf O Hf O O O O O O O O O O Hf O O O Hf O O O Hf O O O O O Hf O O O Hf O Hf O Hf Hf O Hf O O O O O Hf Hf O Hf Hf O O O Hf O Hf Hf O O Hf O O O Hf O Hf Hf O O O O Pr O Pr Pr O O O Dy O O Dy Pr O Dy O Dy", "tags": "00001100011011111111101000011110101011010100110101001100111000000000110012211121221212212221111111212211222122122122121112221111221221122122211111111111111111111111", "positions_angstrom": [[4.75, 7.036, 8.528], [2.42, 5.132, 5.782], [0.911, 1.338, 6.046], [9.968, 1.146, 5.278], [8.918, 2.587, 11.353], [7.148, 5.51, 9.123], [4.015, 5.354, 6.159], [6.361, 6.863, 8.738], [9.177, 10.267, 5.71], [10.129, 7.357, 9.57], [7.822, 0.225, 11.734], [8.077, 5.046, 7.88], [0.296, 3.498, 13.424], [4.132, 1.035, 10.799], [5.965, 4.621, 9.847], [1.877, 9.834, 10.859], [3.047, 4.55, 10.084], [9.902, 6.433, 12.113], [4.725, 0.452, 9.375], [1.669, 9.064, 9.429], [1.763, 4.905, 9.182], [4.184, 5.686, 7.768], [3.734, 7.488, 11.539], [8.884, 2.545, 7.992], [4.571, 6.675, 5.371], [6.017, 2.934, 6.134], [1.333, 4.062, 6.375], [8.32, 1.265, 10.61], [4.679, 4.707, 12.076], [4.944, 1.271, 16.132], [3.127, 9.007, 11.596], [9.097, 10.41, 7.35], [9.361, 2.958, 12.9], [2.568, 8.235, 5.39], [9.035, 1.521, 13.73], [8.727, 3.839, 7.019], [0.64, 9.729, 11.826], [7.099, 1.432, 9.573], [7.56, 3.459, 5.93], [9.844, 6.085, 10.559], [10.188, 4.301, 6.382], [4.666, 0.577, 12.225], [1.618, 2.688, 5.54], [0.97, 7.788, 8.743], [1.876, 6.449, 8.704], [8.205, 0.165, 13.295], [4.386, 8.223, 7.467], [9.012, 9.321, 13.621], [6.209, 0.022, 7.386], [9.601, 0.719, 9.763], [0.701, 8.116, 7.208], [10.209, 9.089, 5.19], [0.345, 4.873, 10.031], [4.538, 4.144, 10.578], [6.171, 10.5, 5.756], [0.667, 1.459, 7.646], [8.204, 5.734, 10.364], [4.546, 2.575, 10.571], [4.151, 7.175, 10.001], [5.818, 1.536, 5.295], [7.659, 10.104, 5.18], [1.819, 3.884, 7.897], [4.148, 8.184, 5.844], [5.887, 1.155, 8.496], [1.2, 8.951, 5.904], [4.926, 4.071, 5.742], [9.696, 1.158, 8.236], [5.078, 9.391, 5.255], [8.314, 4.125, 13.303], [3.787, 0.785, 17.129], [1.77, 10.483, 5.916], [5.759, 2.565, 7.705], [3.032, 6.861, 17.201], [4.35, 2.565, 23.096], [0.349, 9.569, 21.508], [6.435, 3.375, 15.248], [7.375, 6.218, 14.672], [5.17, 9.728, 19.561], [7.016, 7.815, 21.993], [1.722, 0.768, 19.837], [4.352, 6.064, 23.095], [3.206, 0.816, 23.518], [6.904, 2.278, 17.876], [5.649, 7.814, 23.465], [0.129, 2.764, 18.233], [0.352, 6.067, 21.507], [5.6, 9.568, 21.509], [7.877, 4.919, 17.104], [0.397, 4.315, 23.462], [8.126, 2.565, 21.704], [8.128, 6.065, 21.702], [8.62, 3.394, 18.144], [6.971, 7.978, 19.849], [0.894, 9.192, 17.358], [1.678, 4.6, 19.767], [7.38, 6.215, 18.764], [5.598, 8.145, 15.378], [6.682, 0.7, 19.928], [8.456, 4.315, 23.515], [0.215, 6.207, 19.3], [5.597, 2.566, 21.509], [3.208, 7.816, 23.517], [7.97, 7.594, 17.423], [1.7, 7.634, 19.856], [0.346, 2.564, 21.505], [9.601, 2.564, 23.092], [3.205, 4.316, 23.52], [9.652, 8.03, 19.352], [5.647, 4.314, 23.465], [9.604, 9.564, 23.096], [2.39, 1.659, 17.17], [9.601, 6.064, 23.093], [0.4, 0.816, 23.464], [6.056, 5.206, 15.802], [1.765, 4.315, 21.992], [2.878, 9.566, 21.705], [0.679, 9.444, 19.324], [5.6, 6.065, 21.508], [2.509, 6.615, 12.135], [4.252, 8.058, 19.22], [8.878, 2.559, 16.308], [8.458, 0.817, 23.52], [4.352, 9.566, 23.094], [7.015, 0.815, 21.994], [9.962, 7.532, 15.208], [8.121, 9.321, 18.507], [4.661, 8.056, 17.084], [3.917, 3.558, 18.947], [2.875, 2.566, 21.707], [2.879, 6.064, 21.705], [1.949, 2.608, 19.01], [5.648, 0.817, 23.467], [1.764, 0.815, 21.99], [1.361, 7.484, 16.138], [0.411, 6.045, 17.384], [8.127, 9.566, 21.712], [1.766, 7.815, 21.991], [8.314, 10.262, 16.618], [8.458, 7.812, 23.519], [0.399, 7.817, 23.464], [7.014, 4.315, 21.991], [6.773, 4.207, 19.72], [6.961, 1.625, 15.869], [5.619, 2.562, 19.39], [6.898, 0.147, 14.302], [5.056, 7.583, 12.478], [5.554, 6.093, 17.744], [4.444, 5.309, 14.761], [10.456, 0.842, 16.632], [4.286, 0.908, 18.734], [9.656, 5.142, 15.08], [4.32, 9.509, 13.848], [9.067, 5.105, 19.318], [2.135, 8.617, 14.596], [2.509, 0.812, 10.658], [7.877, 8.42, 15.331], [6.094, 9.451, 17.861], [9.638, 0.147, 18.837], [0.462, 8.072, 13.172], [6.739, 5.69, 12.498], [1.384, 5.907, 14.758], [2.739, 4.934, 13.47], [3.552, 9.728, 16.78], [3.558, 5.948, 19.198]]}, "notes_on_the_results": {"known_limit": "Where our DFT code holds a lanthanide's 4f shell in the core, it uses pslibrary's PAW files with an added f projector. That projector was set by agreement with VASP, so a repeat in VASP isn't wholly independent. "}, "run_times": ["melt and quench of 2 cells with the learned potential PET-MAD, 64 runs (164 atoms): 3,172 to 6,674 s each on 4 vCPUs (AMD EPYC, Intel Xeon).", "r²SCAN relaxation in our DFT code, 128 runs (164 atoms): 151 to 1,107 s each on 16 vCPUs (AMD EPYC, Intel Xeon).", "HSE06 single point in our DFT code, 4 runs (164 atoms): 592 to 872 s each on 16 vCPUs (AMD EPYC, Intel Xeon)."]}